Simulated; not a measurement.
{"formula": "Ti3Mn4Ga", "space_group": "P4/mmm", "property": "relaxed structure and formation energy", "method": {"name": "r²SCAN", "program": "dft", "known_error": "On magnetic metals in our tests, it missed measured formation enthalpies by 0.08 eV per atom and volumes by 2% on average. Its competing phases and elements may have used any of our builds. Put on one zero, their energies agreed within 0.13 meV per atom in nine of ten, but about one magnetic run in fifty ended in another state."}, "notes": ["A learned potential took the relaxation's first steps, and DFT finished it. No distortion of lower symmetry was looked for, except any that an order of spins or orbitals brings, so the crystal may be unstable against one.", "In our tests the cohesive energies of 22 transition metals missed by 0.4 eV per atom on average, and a compound carries its elements' errors in proportion.", "The states at the Fermi level are averaged over about 0.1 eV.", "A label such as Ti1 counts that element's sites, in the structure's order.", "The formation energy is relative to ω-Ti (lower in r²SCAN than its usual form), antiferromagnetic δ-Mn (lower in r²SCAN than its usual form) and α-Ga.", "Our list of phases has no other structure of this formula, so none was compared.", "r²SCAN can give a metal moments that are too large, or that the real one lacks, and can choose the wrong order.", "r²SCAN's large moments on Mn made several metals' volumes over 5% too large in our tests."], "values": {"formation_energy_eV_per_atom": -0.187, "energy_above_hull_meV_per_atom": 59, "cohesive_energy_eV_per_atom": 3.91, "band_gap_eV": 0.0, "states_at_fermi_level_per_eV_per_atom": 0.9, "unenhanced_sommerfeld_coefficient_mJ_per_K2_per_mol_of_atoms": 2.12, "density_g_per_cm3": 6.18, "volume_Å3_per_atom": 14.54, "magnetic_order": "antiferromagnetic", "kind_of_order_is_decided_in_this_method": true, "net_moment_μB_per_formula_unit": 0.0, "dimensions_of_bonding": 3, "is_polar": false, "nearest_neighbours_Å": {"Mn–Ga": 2.64, "Ti–Mn": 2.66}, "neighbours": {"Ti1": "8 Mn at 2.69 Å and 6 Ti (2 at 3.00 and 4 at 3.15 Å)", "Ti2": "8 Mn (4 at 2.66 and 4 at 2.67 Å), 1 Ga at 2.88 Å and 5 Ti (1 at 3.00 and 4 at 3.15 Å)", "Mn1": "8 Ti (4 at 2.67 and 4 at 2.69 Å) and 6 Mn (1 at 2.94, 1 at 3.02 and 4 at 3.15 Å)", "Mn2": "4 Ga at 2.64 Å, 4 Ti at 2.66 Å and 2 Mn at 2.85 and 2.94 Å", "Ga": "8 Mn at 2.64 Å and 2 Ti at 2.88 Å"}, "shortest_distances_of_other_pairs_Å": {"Ga–Ga": 3.15}, "lowest_mixture_of_other_formulas": [{"formula": "TiMn2", "space_group": "P6_3/mmc", "share_of_atoms": 0.625, "formation_energy_eV_per_atom": -0.134, "structure_is_from": "the Materials Project"}, {"formula": "Ti4MnGa3", "space_group": "I4/mcm", "share_of_atoms": 0.333, "formation_energy_eV_per_atom": -0.485, "structure_is_from": "our own calculations"}, {"formula": "Mn", "share_of_atoms": 0.042}], "energy_above_that_mixture_meV_per_atom": 59}, "structure": {"cell": {"a": 3.145, "c": 11.759}, "sites": [["Ti", "1a", 0, 0, 0], ["Ti", "2g", 0, 0, 0.2548], ["Mn", "2h", 0.5, 0.5, 0.1286], ["Mn", "2h", 0.5, 0.5, 0.3789], ["Ga", "1b", 0, 0, 0.5]], "relaxed_in": "r²SCAN", "before_relaxation": {"source": "a calculated one from the Alexandria database", "space_group": "P4/mmm", "cell": {"a": 3.015, "c": 11.703}, "sites": [["Ti", "1a", 0, 0, 0], ["Ti", "2g", 0, 0, 0.2521], ["Mn", "2h", 0.5, 0.5, 0.128], ["Mn", "2h", 0.5, 0.5, 0.3789], ["Ga", "1b", 0, 0, 0.5]]}}, "notes_on_the_results": {"notes": ["The hull is built from a list of measured and predicted phases of these elements, in the same method. Most of those were relaxed by a learned potential and then loosely by DFT, which in a few left the potential's cell as it was. Where a further search of such a phase's structure and magnetic order ended lower and lowers the hull, that result counts."]}, "run_times": {"relaxation_and_ground_state": ["The learned potential PET-OMat, first guess at the structure, which DFT may not use (8 atoms): 10 s on 4 vCPUs (Intel Xeon).", "r²SCAN single point, 14 runs (spin-polarised): from 10 s (8 atoms, 72 k-points) to 3.2 min (16 atoms, 196 k-points, light settings) on 4 vCPUs, summing to 12 min.", "r²SCAN single point, 5 runs (16 atoms, 200 k-points, spin-polarised, light settings): 3.5 to 8.0 min each on 16 vCPUs, summing to 26 min.", "r²SCAN relaxation, 9 runs (spin-polarised): from 14 s (8 atoms, 324 k-points, 9 steps) to 71 s (16 atoms, 243 k-points, 16 steps) on 16 vCPUs, summing to 4.7 min.", "r²SCAN single point, 25 runs (spin-polarised): from 15 s (8 atoms, 324 k-points, light settings) to 53 s (16 atoms, 196 k-points, light settings) on 4 vCPUs, summing to 11 min.", "r²SCAN single point, 6 runs (16 atoms, spin-polarised): from 17 s to 33 s (both of those: 200 k-points, light settings) on 16 vCPUs, summing to 2.3 min.", "r²SCAN single point with band energies (16 atoms, 512 k-points, bands at 120 k-points, spin-polarised): 40 s on 16 vCPUs (Intel Xeon).", "Together these used 10 vCPU-hours."]}}